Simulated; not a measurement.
{"formula": "NbCoAu", "space_group": "Cmcm", "property": "orbital make-up of the electronic states", "method": {"name": "r²SCAN, with Löwdin's projections of the states", "program": "our DFT code", "known_error": "In our tests on 61 crystals, our DFT code and VASP agreed within 0.05 eV on a centre and 1 point on a share nine times in ten, but another choice of orbitals often changes a share by 10 to 60% of itself, and typically moves a centre by 0.1 eV, or by 0.3 for an early metal's d and 0.7 for a metal's p."}, "notes": ["Our DFT code projects the states on free atoms' orbitals, made orthogonal by Löwdin's method, and our own script averages over energy, so counts and shares are approximate.", "A shell's centre is the mean energy of the middle 80% of its filled states, over all its element's atoms, and its marks are the means around their 10% and 90% points. Its count includes its share of the bonds, so a formally empty shell has one too.", "Energies are from the Fermi level, and states are counted down to −12 eV, or −17 for Nb 4d. A shell may have gaps between its marks, so its centre is a mean and needn't be a level. Weight in a distant band can pull a mark far out, and the centre too.", "Densities of states are of both spins, and are converged to about 5%, except beside narrow peaks and in dips. Those at the Fermi level are averaged over about 0.1 eV, so beside a steep edge they take in its tail.", "The rest of the states lies in shells that aren't named, such as most elements' outer s, or in no orbital, as between the atoms. Most metals' empty p shells aren't projected on, so their neighbours' counts and shares take in part of that weight.", "These states are calculated without spin–orbit coupling, which would split Au 5d.", "The remaining notes are on the crystal's structure and ground state.", "r²SCAN puts the magnetic metals Cr, Fe and Co too low in energy beside many of their compounds, so one that has been made can seem unstable, most of all where that element is among its competing phases.", "A non-collinear magnetic order, of which none was calculated, may be lower.", "r²SCAN can give a metal moments that are too large, or that the real one lacks, and can choose the wrong order."], "caution": "The crystal's structure or ground state is in some doubt; see the notes after the results.", "structure": {"cell": {"a": 3.044, "b": 15.667, "c": 3.87}, "sites": [["Nb", "4c", 0, 0.0967, 0.25], ["Co", "4c", 0, 0.4583, 0.25], ["Au", "4c", 0, 0.2953, 0.25]], "relaxed_in": "r²SCAN", "starting_structure": "a calculated one from the Alexandria database"}, "values": {"filled_shells": {"Nb 4d": {"electrons_per_atom": 4.4, "centre_eV": -2.55, "lower_mark_eV": -5.5, "upper_mark_eV": -0.4}, "Co 3d": {"electrons_per_atom": 7.7, "centre_eV": -2.48, "lower_mark_eV": -4.3, "upper_mark_eV": -0.9}, "Au 5d": {"electrons_per_atom": 9.6, "centre_eV": -4.88, "lower_mark_eV": -6.4, "upper_mark_eV": -2.7}}, "states_at_the_fermi_level_per_eV_per_atom": 0.53, "mean_states_per_eV_per_atom_in_ranges_from_the_fermi_level": {"−1.5 to 0 eV": 0.9, "−0.3 to 0 eV": 0.54, "0 to 0.3 eV": 0.48, "0 to 1.5 eV": 0.68}, "shares_at_the_fermi_level_percent": {"Nb 4d": 50, "Co 3d": 28, "Au 5d": 5, "the rest": 18}, "states_at_the_fermi_level_per_eV_per_atom_of_its_element": {"Nb 4d": 0.8, "Co 3d": 0.44, "Au 5d": 0.073}}, "ground_state": {"method": "r²SCAN", "program": "our DFT code", "energy_above_hull_meV_per_atom": 53, "magnetic_order": "antiferromagnetic"}, "notes_on_the_results": {"notes": ["Within 1.5 eV of the Fermi level the density of states, per eV and atom and averaged over about 0.1 eV, is highest (1.48) at −1.45 eV. Within 1.5 eV of the Fermi level it is lowest (0.47) at +0.15 eV.", "The remaining notes are on the crystal's structure and ground state.", "In its magnetic order, a distortion strains the crystal by up to 1.0% and shifts atoms by up to 0.04 Å, which is averaged out in the structure that is given."]}, "run_times": {"this_property": ["Our DFT code, r²SCAN single point with density of states (12 atoms, 720 k-points, 4,356-point k-mesh for the density of states, spin-polarised): 3.2 min on 16 vCPUs (AMD EPYC)."]}}